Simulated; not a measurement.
{"formula": "Zr4TiCo", "space_group": "P4/mcc", "property": "optical response and colour of a metal", "method": {"name": "r²SCAN", "program": "dft", "known_error": "In our tests on 21 metals, its reflectance near 633 nm missed the measured one by 4 percentage points in the median, but by 19 to 28 in copper, TiN and AuAl₂, and in an earlier test by 38 in VN."}, "notes": ["The spectrum is that of independent particles, without local fields or spin–orbit coupling. The free electrons' damping isn't calculated, but taken as 0.1 eV. The transitions between bands are smeared by 0.1 eV, and their lifetimes, which would smooth peaks and dips, are left out.", "A reflectance is a flat surface's at normal incidence, and the colour is that of its mirror reflection in daylight. They and ε are means over polarisations. The film is free-standing and has that mean ε, and the sunlight is AM1.5G. The sphere is far smaller than the wavelength, and a value for a range is a mean over photon energy.", "The lowest plasmon is taken as the first energy at which ε₁ rises through zero with an ε₂ under 2, or under 5 if that zero is sharp. The strongest peak of energy loss can lie far higher. Over 8 eV ε₁ often grazes zero, so the plasmon can be many eV wide, and another zero could have counted. Its energy hasn't been tested against measurement.", "The remaining notes are on the crystal's structure and ground state.", "r²SCAN puts the magnetic metals Cr, Fe and Co too low in energy beside many of their compounds, so one that has been made can seem unstable, most of all where that element is among its competing phases."], "values": {"unscreened_plasma_energy_of_free_electrons_eV": 1.94, "least_unscreened_plasma_energy_over_polarisations_eV": 1.84, "polarisation_of_plasmon_and_onset": "along c", "lowest_plasmon_eV": 16.86, "interband_onset_eV": null, "reflectance_percent": {"450 nm": 57, "550 nm": 57, "633 nm": 59, "650 nm": 59}, "permittivity_at_633_nm": {"ε1": -3.3, "ε2": 23}, "interband_ε2": {"0.5 eV": 97, "0.75 eV": 71, "1 eV": 62, "1.25 eV": 44, "1.5 eV": 33, "2 eV": 23, "3 eV": 16, "5 eV": 9.1}, "plasmonic_quality_−ε1/ε2_at_633_nm": 0.14, "colour_CIELAB": {"L*": 80, "a*": 2, "b*": 0, "C*": 2}, "sunlight_absorbed_by_an_opaque_piece_percent": 37, "daylight_through_a_10_nm_film_percent": 21, "width_of_hyperbolic_range_eV": 0.0, "absorption_of_a_small_sphere_in_water_um2_per_um3": {"400 to 700 nm": 14, "700 to 1350 nm": 3.9}, "mean_interband_ε2_from_800_to_2500_nm": 59}, "structure": {"cell": {"a": 6.568, "c": 5.601}, "sites": [["Zr", "8m", 0.1853, 0.354, 0], ["Ti", "2a", 0, 0, 0.25], ["Co", "2c", 0.5, 0.5, 0.25]], "relaxed_in": "r²SCAN", "starting_structure": "a calculated one from the Alexandria database"}, "ground_state": {"method": "r²SCAN", "program": "dft", "energy_above_hull_meV_per_atom": 136, "magnetic_order": "none"}, "notes_on_the_results": {"notes": ["The free electrons' plasma energy is 1.94 eV (1.8 across c and 2.1 along c). The plasmon is given for light polarised along c, where the crystal conducts best. That polarisation's ε₁ first rises through zero at 0.32 eV, but with an ε₂ of 87 that is too damped to count as a plasmon. The lowest zero that is sharp, or has little loss, is the plasmon at 16.86 eV.", "For light polarised along c, the ε₂ of the transitions between bands is already over 1 at 0.3 eV, the lowest energy that is looked at, so no onset is given. A clear window, in which it stays under 1 just above the plasmon, is looked for only where the plasmon lies under 5 eV.", "At 633 nm, depending on the polarisation, it reflects 60% across c and 57% along c, a contrast of 3 points.", "The absorption of a small sphere of it in water has no strong, clear peak between 0.5 and 5 eV, but rises to 59 μm² per μm³ by 5 eV. The sphere's plasmon needs ε₁ near −3.5 and a small ε₂."]}, "run_times": {"this_property": ["r²SCAN single point with independent-particle optics (12 atoms, 250 k-points, 208 bands, k·p interpolation between the k-points): 4.0 min on 4 vCPUs (Intel Xeon)."]}}